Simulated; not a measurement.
{"formula": "V3W", "space_group": "Fm-3m", "property": "plasma frequency and Fermi velocity", "method": {"name": "r²SCAN", "program": "The DFT code and BoltzTraP2 26.3.1", "known_error": "In our tests on 28 metals, its plasma frequencies missed the measured ones by 13% in the median and were mostly too high, most of all in the magnets Fe and FeSn, at 1.7 and 2.6 times the measured."}, "notes": ["BoltzTraP2 interpolated the bands from 1248 irreducible k-points. The sums over the Fermi surface are at 300 K, without spin–orbit coupling, averaged over magnetic domains. The plasma frequency is Drude's, unscreened. All electrons are taken to have one mean free path λ, which isn't calculated. Correlations that make electrons heavier are left out.", "These are the figures of the magnetic order that is given, and can change much with that order.", "The remaining notes are on the crystal's structure and ground state.", "r²SCAN can give a metal moments that are too large, or that the real one lacks, and can choose the wrong order."], "caution": "The crystal's structure or ground state is in some doubt; see the notes after the results.", "structure": {"cell": {"a": 6.075}, "sites": [["V", "4a", 0, 0, 0], ["V", "8c", 0.25, 0.25, 0.25], ["W", "4b", 0.5, 0.5, 0.5]], "relaxed_in": "r²SCAN", "starting_structure": "a calculated one from the Open Quantum Materials Database"}, "values": {"plasma_frequency_eV": 5.24, "rms_fermi_velocity_1e5_m_per_s": 3.49, "resistivity_times_mean_free_path_1e-16_ohm_m2": 7.08}, "ground_state": {"method": "r²SCAN", "program": "dft", "energy_above_hull_meV_per_atom": 1, "magnetic_order": "antiferromagnetic"}, "notes_on_the_results": {"notes": ["On their own k-mesh, these sums have 1.21 states per eV and atom at the Fermi level.", "The remaining notes are on the crystal's structure and ground state.", "In its magnetic order, a distortion strains the crystal by up to 0.7%, which is averaged out in the structure that is given."]}, "run_times": {"this_property": ["r²SCAN single point with band energies, 8 runs (8 atoms, 2,048 k-points, spin-polarised): from 20 s (bands at 98 k-points) to 39 s (bands at 624 k-points) on 16 vCPUs, summing to 3.7 min.", "BoltzTraP2, band interpolation and Boltzmann transport, 4 runs (8 atoms, 18 bands): from 11 s (98 irreducible k-points) to 24 s (1,248 irreducible k-points) on 4 vCPUs (AMD EPYC), summing to 60 s.", "Together these used 63 vCPU-minutes."]}}